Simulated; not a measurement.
{"formula": "Cs2NiMnS4", "space_group": "Fddd", "property": "relaxed structure and formation energy", "method": {"name": "r²SCAN+rVV10", "program": "dft", "known_error": "On compounds with a large volume per atom in our tests, it missed measured formation enthalpies by 0.06 eV per atom and volumes by 1.7% on average. Its competing phases and elements may have used any of our builds. Put on one zero, their energies agreed within 0.13 meV per atom in nine of ten, but about one magnetic run in fifty ended in another state."}, "notes": ["A learned potential took the relaxation's first steps, and DFT finished it. No distortion of lower symmetry was looked for, except any that an order of spins or orbitals brings, so the crystal may be unstable against one.", "The hull is built from a list of measured and predicted phases of these elements, in the same method. Most of those were relaxed by a learned potential and then loosely by DFT, which in a few left the potential's cell as it was.", "In our tests the cohesive energies of 22 transition metals missed by 0.4 eV per atom on average, and a compound carries its elements' errors in proportion.", "The states at the Fermi level are averaged over about 0.1 eV.", "Our list of phases has no other structure of this formula, so none was compared.", "Without a U, r²SCAN+rVV10 can turn an insulating sulfide or selenide with moments into a metal, as r²SCAN did GaV₄S₈ in our tests, though most such metals had no gap in HSE06 either.", "r²SCAN+rVV10 can give a metal moments that are too large, or that the real one lacks, and can choose the wrong order."], "caution": "Some of these results are doubtful; see the notes after them.", "structure": {"origin_choice": 2, "cell": {"a": 5.502, "b": 13.53, "c": 24.192}, "sites": [["Cs", "16g", 0.125, 0.125, 0.3013], ["Ni", "8a", 0.125, 0.125, 0.125], ["Mn", "8b", 0.125, 0.125, 0.625], ["S", "32h", 0.1227, 0.2856, 0.825]], "relaxed_in": "r²SCAN+rVV10", "before_relaxation": {"source": "a calculated one from the Alexandria database", "space_group": "Fddd", "origin_choice": 2, "cell": {"a": 5.288, "b": 14.28, "c": 24.676}, "sites": [["Cs", "16g", 0.125, 0.125, 0.3013], ["Ni", "8a", 0.125, 0.125, 0.125], ["Mn", "8b", 0.125, 0.125, 0.625], ["S", "32h", 0.1149, 0.2883, 0.8257]]}}, "values": {"formation_energy_eV_per_atom": -1.021, "energy_above_hull_meV_per_atom": 44, "cohesive_energy_eV_per_atom": 3.8, "band_gap_eV": 0.0, "states_at_fermi_level_per_eV_per_atom": 0.34, "unenhanced_sommerfeld_coefficient_mJ_per_K2_per_mol_of_atoms": 0.8, "density_g_per_cm3": 3.75, "volume_Å3_per_atom": 28.14, "magnetic_order": "antiferromagnetic", "kind_of_order_is_decided_in_this_method": false, "net_moment_μB_per_formula_unit": 0.0, "dimensions_of_bonding": 3, "is_polar": false, "nearest_neighbours_Å": {"Mn–S": 2.19, "Ni–S": 2.2, "Cs–S": 3.54}, "neighbours": {"Cs": "8 S at 3.54 to 3.70 Å", "Ni": "4 S at 2.20 Å and 2 Mn at 2.75 Å [NiS₄ tetrahedron, angles 102 to 113°]", "Mn": "4 S at 2.19 Å and 2 Ni at 2.75 Å [MnS₄ tetrahedron, angles 103 to 113°]", "S": "1 Mn at 2.19 Å, 1 Ni at 2.20 Å (Mn–S–Ni 78°) and 4 Cs at 3.54 to 3.70 Å"}, "lowest_mixture_of_other_formulas": [{"formula": "Cs2Mn3S4", "space_group": "Ibam", "share_of_atoms": 0.375, "formation_energy_eV_per_atom": -1.342, "structure_is_from": "the Materials Project"}, {"formula": "Cs2Ni3S4", "space_group": "Fmmm", "share_of_atoms": 0.3, "formation_energy_eV_per_atom": -0.908, "structure_is_from": "the Materials Project"}, {"formula": "Cs2S3", "space_group": "Cmc2_1", "share_of_atoms": 0.25, "formation_energy_eV_per_atom": -1.021, "structure_is_from": "the Materials Project"}, {"formula": "NiS2", "space_group": "Pa-3", "share_of_atoms": 0.075, "formation_energy_eV_per_atom": -0.46, "structure_is_from": "the Materials Project"}], "energy_above_that_mixture_meV_per_atom": 44}, "notes_on_the_results": {"notes": ["Through its 4 S, Ni shares edges with 2 Mn. Through its 4 S, Mn shares edges with 2 Ni. That count leaves out Cs.", "The formation energy is relative to bcc Cs, ferromagnetic fcc Ni, antiferromagnetic δ-Mn (lower in r²SCAN+rVV10 than its usual form) and orthorhombic S₈.", "The magnetic order is undecided, since the lowest states are too close to rank with confidence."]}, "run_times": {"relaxation_and_ground_state": ["The learned potential PET-OMat, first guess at the structure, which DFT may not use (16 atoms): 9 s on 4 vCPUs (AMD EPYC).", "r²SCAN+rVV10 single point (16 atoms, 20 k-points, spin-polarised): 6.7 min on 4 vCPUs (Intel Xeon).", "r²SCAN+rVV10 relaxation, 4 runs (spin-polarised): from 32 s (16 atoms, 225 k-points, 4 steps) to 1.8 min (32 atoms, 24 k-points, 10 steps) on 16 vCPUs (AMD EPYC), summing to 3.9 min.", "r²SCAN+rVV10 single point (16 atoms, 80 k-points, light settings): 20 s on 4 vCPUs (Intel Xeon).", "r²SCAN+rVV10 single point, 18 runs (spin-polarised): from 10 s (16 atoms, 80 k-points, light settings) to 52 s (16 atoms, 225 k-points) on 16 vCPUs, summing to 7.7 min.", "r²SCAN+rVV10 single point with band energies (16 atoms, 225 k-points, bands at 130 k-points, spin-polarised): 91 s on 16 vCPUs (Intel Xeon).", "Together these used 4.0 vCPU-hours."]}}